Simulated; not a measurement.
{"formula": "Ba3CaPd2", "space_group": "C2/m", "property": "electric field gradients and quadrupole couplings", "method": {"name": "r²SCAN+rVV10", "program": "our DFT code", "known_error": "In our tests on 74 crystals, 83 quadrupole couplings of various elements lay typically 10% from the measured ones, and within 25% four times in five, though small ones can be far off."}, "notes": ["The gradients are for atoms at rest. Vzz is the tensor's principal value of largest size. A coupling is the size of eQVzz/h, for the isotope's tabulated quadrupole moment Q (Stone, IAEA, INDC(NDS)-0833, 2021). A site's number counts its element's sites in the structure's order."], "caution": "Some of these results are doubtful; see the notes after them.", "structure": {"cell": {"a": 19.103, "b": 4.511, "c": 14.41, "beta": 127.34}, "sites": [["Ba", "4i", 0.0612, 0, 0.1968], ["Ba", "4i", 0.1794, 0, 0.5572], ["Ba", "4i", 0.3111, 0, 0.9453], ["Ca", "4i", 0.4429, 0, 0.3017], ["Pd", "4i", 0.1217, 0, 0.8606], ["Pd", "4i", 0.3746, 0, 0.622]], "relaxed_in": "r²SCAN+rVV10", "starting_structure": "a calculated one from the Alexandria database"}, "values": {"sites": {"Ba1": {"Vzz_1e21_V_per_m2": 1.64, "asymmetry": 0.21, "Vzz_axis": "at 84° to its shortest bond (to Pd)", "isotope": "137Ba", "quadrupole_coupling_size_MHz": 9.34, "highest_NQR_line_MHz": 4.71}, "Ba2": {"Vzz_1e21_V_per_m2": 2.5, "asymmetry": 0.68, "Vzz_axis": "at 47° to its shortest bond (to Pd)", "isotope": "137Ba", "quadrupole_coupling_size_MHz": 14.3, "highest_NQR_line_MHz": 7.66}, "Ba3": {"Vzz_1e21_V_per_m2": 2.87, "asymmetry": 0.09, "Vzz_axis": "at 47° to its shortest bond (to Pd)", "isotope": "137Ba", "quadrupole_coupling_size_MHz": 16.4, "highest_NQR_line_MHz": 8.2}, "Ca": {"Vzz_1e21_V_per_m2": 1.18, "asymmetry": 0.07, "isotope": "43Ca", "quadrupole_coupling_size_MHz": 1.16, "highest_NQR_line_MHz": 0.249}, "Pd1": {"Vzz_1e21_V_per_m2": 3.96, "asymmetry": 0.41, "isotope": "105Pd", "quadrupole_coupling_size_MHz": 63.1, "highest_NQR_line_MHz": 18.4}, "Pd2": {"Vzz_1e21_V_per_m2": -3.65, "asymmetry": 0.55, "isotope": "105Pd", "quadrupole_coupling_size_MHz": 58.3, "highest_NQR_line_MHz": 16.6}}}, "ground_state": {"method": "r²SCAN+rVV10", "program": "our DFT code", "energy_above_hull_meV_per_atom": 46, "magnetic_order": "none"}, "notes_on_the_results": {"notes": ["The gradient at Pd1 and Pd2 is what is left of large parts that cancel. In our repeats of gradients over 0.3 × 10²¹ V/m² that passed our other checks, our DFT code's and VASP's sizes differed by over a quarter at 3 of 36 sites of Pd and 12 of 55 of Pt.", "At Ca, Pd1 and Pd2, a coarser mesh of k-points may change the gradient by up to a quarter, or by 0.04 × 10²¹ V/m² where it is small."]}, "run_times": {"this_property": ["Our DFT code, r²SCAN+rVV10 single point with electric field gradients, 2 runs (12 atoms): 21 s (225 k-points) and 43 s (450 k-points) on 16 vCPUs (AMD EPYC)."]}}